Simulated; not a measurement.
{"step": "CH2NH* → CH2* + NH*", "face": "W(110)", "about": "Part of a network of reactions for the thermal atomic layer deposition of W on itself. The slab was cut from the crystal at rev-vdW-DF2's lattice (a = 3.172 Å), and is 6.7 Å thick, with its lowest 50% of atoms held. In rev-vdW-DF2's tests of this slab with Cl, CO and an adatom, a finer k-mesh than the energies' moved an energy of adsorption by up to 0.04 eV (2.1%), a wider cell (where the site was the same) by 0.010 eV (0.5%), and more held layers by 0.02 eV (0.8%), where the percentages are of those energies' mean size.", "method": "Plane-wave PAW DFT in our DFT code. rev-vdW-DF2 made the structures and vibrations, from starts that learned potentials proposed, and r²SCAN+rVV10, optB88-vdW and RPBE are single points on those structures. optB88-vdW is close kin to rev-vdW-DF2, so their agreement shows little, and RPBE has no dispersion, so it binds large fragments too weakly. A star marks what is adsorbed. Each fragment is alone in its cell on a clean face, where a film that grows is crowded and rough. Energies are electronic, with no zero-point energy unless they say so. The slab is W64, with its lowest 32 atoms held, in a cell of 1.14 nm² by 22.5 Å, with a dipole correction. Its k-mesh is 3×3 for structures and 3×3 for energies, which are extrapolated from a Gaussian smearing of 0.2 eV. Each energy had a search for lower electronic states. rev-vdW-DF2's also tested for a magnet, and the other methods have spin only where it found one. Wavenumbers are with the slab held still, so by the reduced mass the stretch of a bond to one of its atoms is too low, by up to about half where that atom is much the lighter. Reactants and products are each at their lowest found, and apart, from runs that aren't among those timed here. Free molecules and solids were relaxed in rev-vdW-DF2 too, in cells and meshes of their own, and each method has one cutoff for them and the slab. Atoms count as bonded within 1.22 times the sum of their covalent radii plus 0.1 Å, and hollows of different stacking aren't told apart.", "search": "The learned potential PET-MAD began 18 scans and 40 guesses with the bonds half made, and refined the lowest, which it also tried at 24 other places. Another learned potential climbed from 32 copies of the lowest tops. DFT tried 4 of the lowest paths, and a lower one may exist. Moves between sites and conformers are taken to be faster than the step. One calculator jumped between all these structures, which is the likely cause of any warning on its trajectory's energy.", "known_errors": ["Against 15 barriers of small molecules on Ru, Rh, Ir and NiAl, derived from measurements (three are those of functionals that match molecular beams, one of them RPBE), the mean absolute error was 0.41 eV (46% of the mean size) in rev-vdW-DF2, 0.50 (55%) in r²SCAN+rVV10, 0.35 (39%) in optB88-vdW and 0.16 (18%) in RPBE. On average rev-vdW-DF2 put the 7 from the gas 0.56 eV (77%) too low, the 5 splittings on the surface 0.29 eV (31%) too low and the 3 recombinations 0.28 eV (22%) too high. In rev-vdW-DF2, 29 differences between them of over 0.2 eV (0.87 on average) were 58% off, and 86% had the right sign. So rev-vdW-DF2 missed our pass mark (0.2 eV and 25%, with differences under 50% off and 85% right in sign). RPBE met it. Trends between faces are barely tested. No measured case had a halogen, a precursor or a large ligand, or was on Mo or a silicide.", "A random 162 steps were searched again on PET-MAD alone, about three times as hard and from another seed. In rev-vdW-DF2 its top was over 0.1 eV lower (about 14% of a typical barrier) in 24, and that much higher in 11. Only 10 of the lower ones were converged saddles that lead to the products, and those were at most 0.5 eV lower.", "As a test of the program alone, VASP made r²SCAN+rVV10 single points on the same structures for 1099 steps of smaller fragments without spin. Its barriers differed from our DFT code's by a mean 0.004 eV (0.6% of their mean size), and by at most 0.03."], "outcome": "The top is a saddle that was converged on DFT's forces, with a negative curvature along its mode. DFT relaxations from its two sides gave the structures before and after it. Those could stop at 0.05 eV/Å, so either may be a shelf and no true minimum.", "top_above_the_reactants_eV": {"rev-vdW-DF2": 0.68, "r²SCAN+rVV10": 0.7, "optB88-vdW": 0.67, "RPBE": 0.69, "range": "0.03 eV, 4% of their mean size (0.03 eV without RPBE)"}, "top_above_the_free_molecule_eV": {"rev-vdW-DF2": -2.14, "r²SCAN+rVV10": -2.48, "optB88-vdW": -2.02, "RPBE": -1.26, "range": "1.22 eV, 62% of their mean size (0.46 eV without RPBE)", "signs": "agree"}, "reaction_energy_eV": {"rev-vdW-DF2": -1.15, "r²SCAN+rVV10": -1.27, "optB88-vdW": -1.14, "RPBE": -1.1, "range": "0.17 eV, 15% of their mean size (0.13 eV without RPBE)", "signs": "agree"}, "rates": {"about": "By transition-state theory, at kT/h over the highest in free energy of the top and the two sides, with no tunnelling, diffusion or count of equivalent paths. Where two fragments meet, a constant is per site, and is to be multiplied by both coverages. The adsorbate's atoms vibrate harmonically on a rigid slab, with imaginary modes and those under 50 cm⁻¹ raised to that, which understates the entropy of what is loosely bound.", "°C": [200, 300, 400], "forward": {"rev-vdW-DF2_zero_point_change_to_the_top_eV": -0.09, "rev-vdW-DF2_prefactor_over_the_top_at_300_°C_per_s": "1.0e+13", "log10_rate_constant_per_s": {"rev-vdW-DF2": [6.7, 7.8, 8.7], "r²SCAN+rVV10": [6.5, 7.7, 8.5], "optB88-vdW": [6.8, 7.9, 8.7], "RPBE": [6.5, 7.7, 8.6], "range": [0.3, 0.2, 0.2], "range_without_RPBE": [0.3, 0.2, 0.2]}}, "backward": {"rev-vdW-DF2_zero_point_change_to_the_top_eV": 0.02, "rev-vdW-DF2_prefactor_over_the_top_at_300_°C_per_s": "6.3e+12", "log10_rate_constant_per_s": {"rev-vdW-DF2": [-6.8, -3.4, -1.0], "r²SCAN+rVV10": [-8.4, -4.7, -2.1], "optB88-vdW": [-6.6, -3.2, -0.9], "RPBE": [-6.5, -3.1, -0.8], "range": [1.9, 1.6, 1.3], "range_without_RPBE": [1.8, 1.5, 1.2]}}, "from_the_gas": {"about": "Of an ideal gas that is trapped at every collision, and then either leaves or takes this step, on 15 sites a nm².", "collisions_per_site_and_s_at_10_Pa": [15000.0, 14000.0, 13000.0], "log10_chance_per_collision": {"rev-vdW-DF2": [0.0, 0.0, 0.0], "r²SCAN+rVV10": [0.0, 0.0, 0.0], "optB88-vdW": [0.0, 0.0, 0.0], "RPBE": [0.0, 0.0, 0.0], "range": [0.0, 0.0, 0.0], "range_without_RPBE": [0.0, 0.0, 0.0]}}}, "in_rev-vdW-DF2": {"apart": {"CH2NH*": "C to 3 W; H to 1 W; N to 2 W", "CH2*": "C to 3 W; H to 1 W", "NH*": "N to 3 W"}, "along_the_path": {"before": {"eV_against_the_top_on_the_structures_mesh": -0.68, "parting_C1–N4_Å": 1.47, "bonded": "C to 3 W; H to 1 W; N to 2 W"}, "top": {"eV_against_the_top_on_the_structures_mesh": 0.0, "parting_C1–N4_Å": 1.99, "bonded": "C to 3 W; H to 1 W; N to 2 W"}, "after": {"eV_against_the_top_on_the_structures_mesh": -1.76, "parting_C1–N4_Å": 2.96, "bonded": "C to 3 W; H to 1 W; N to 3 W"}}, "at_the_top": {"bonds_to_the_slab_Å": {"C1–W(s)": [2.2, 2.31, 2.5], "H3–W(s)": [2.03], "N4–W(s)": [2.02, 2.1]}, "own_bonds_Å": {"C1–H2": 1.1, "C1–H3": 1.16, "N4–H5": 1.02}, "bader_charge_e": -1.21, "bader_charges_e": {"C1": -0.55, "H2": 0.09, "H3": -0.01, "N4": -1.14, "H5": 0.39}, "work_function_eV": {"clean": 5.02, "with_it": 4.47}, "d_band_centre_of_the_bonded_atoms_when_clean_eV": 0.0, "largest_move_of_a_slab_atom_Å": 0.1, "wavenumbers_cm-1": "520i 181 298 365 454 570 596 646 715 803 882 1441 2363 3002 3380", "structure_Å": "C1 0.00 0.00 1.65; H2 0.13 -0.51 2.61; H3 0.05 1.11 1.96; N4 -1.98 0.17 1.57; H5 -2.26 0.08 2.55; W(s) -1.59 -1.11 0.06; W(s) 1.13 -1.05 0.07; W(s) 0.27 1.59 0.00; W(s) -2.54 1.56 0.09"}}, "notes": ["No barrier was sought between the gas and its adsorbed state."], "run_times": ["a search for a fragment's poses with the learned potential PET-MAD (69 atoms): 217 s on 16 vCPUs (Intel Xeon).", "a search for a step's saddles with the learned potential PET-MAD (69 atoms): 326 s on 16 vCPUs (AMD EPYC).", "rev-vdW-DF2 search for a saddle and its ends in our DFT code, with the learned potential PET-MAD choosing the steps, 2 runs (69 atoms): 1,184 to 1,809 s each on 16 vCPUs (AMD EPYC, Intel Xeon).", "rev-vdW-DF2 relaxation of a slab in our DFT code (64 atoms): 78 s on 16 vCPUs (Intel Xeon).", "rev-vdW-DF2 single point on a slab in our DFT code, with a search for lower electronic states, 3 runs (64 to 69 atoms): 35 to 481 s each on 16 vCPUs (AMD EPYC, Intel Xeon).", "r²SCAN+rVV10 single point on a slab in our DFT code, with a search for lower electronic states, 2 runs (64 to 69 atoms): 196 to 310 s each on 16 vCPUs (Intel Xeon).", "optB88-vdW single point on a slab in our DFT code, with a search for lower electronic states, 2 runs (64 to 69 atoms): 43 to 75 s each on 16 vCPUs (AMD EPYC, Intel Xeon).", "RPBE single point on a slab in our DFT code, with a search for lower electronic states, 2 runs (64 to 69 atoms): 36 to 51 s each on 16 vCPUs (AMD EPYC, Intel Xeon).", "searches for saddles and their ends with a learned potential, and not DFT (69 atoms): 18 s on one shared H100.", "rev-vdW-DF2 force constants of an adsorbate by finite differences in our DFT code (69 atoms): 1,453 s on 16 vCPUs (Intel Xeon)."]}